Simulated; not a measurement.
{"formula": "ZrTiW4", "space_group": "F-43m", "property": "plasma frequency and Fermi velocity", "method": {"name": "r²SCAN", "program": "The DFT code and BoltzTraP2 26.3.1", "known_error": "In our tests on 28 metals, its plasma frequencies missed the measured ones by 13% in the median and were mostly too high, most of all in the magnets Fe and FeSn, at 1.7 and 2.6 times the measured."}, "notes": ["BoltzTraP2 interpolated the bands from 73 irreducible k-points. The sums over the Fermi surface are at 300 K, without spin–orbit coupling. The plasma frequency is Drude's, unscreened. All electrons are taken to have one mean free path λ, which isn't calculated. Correlations that make electrons heavier are left out."], "structure": {"cell": {"a": 7.54}, "sites": [["Zr", "4a", 0, 0, 0], ["Ti", "4c", 0.25, 0.25, 0.25], ["W", "16e", 0.6249, 0.6249, 0.6249]], "relaxed_in": "r²SCAN", "starting_structure": "a calculated one from the Materials Project"}, "values": {"plasma_frequency_eV": 4.66, "rms_fermi_velocity_1e5_m_per_s": 6.33, "resistivity_times_mean_free_path_1e-16_ohm_m2": 15.8}, "ground_state": {"method": "r²SCAN", "program": "dft", "energy_above_hull_meV_per_atom": 65, "magnetic_order": "none"}, "notes_on_the_results": {"notes": ["On their own k-mesh, these sums have 0.37 states per eV and atom at the Fermi level."]}, "run_times": {"this_property": ["r²SCAN single point with band energies, 3 runs (6 atoms, 432 k-points): from 7 s (bands at 73 k-points) to 20 s (bands at 320 k-points) on 4 vCPUs (AMD EPYC), summing to 40 s.", "BoltzTraP2, band interpolation and Boltzmann transport, 2 runs (6 atoms, 6 bands): 13 s (35 irreducible k-points) and 14 s (73 irreducible k-points) on 4 vCPUs (Intel Xeon).", "Together these used 4.5 vCPU-minutes."]}}